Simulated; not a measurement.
{"formula": "Pd5AgAu6", "space_group": "Cmmm", "property": "orbital make-up of the electronic states", "method": {"name": "r²SCAN, with Löwdin's projections of the states", "program": "our DFT code", "known_error": "In our tests on 61 crystals, our DFT code and VASP agreed within 0.05 eV on a centre and 1 point on a share nine times in ten, but another choice of orbitals often changes a share by 10 to 60% of itself, and typically moves a centre by 0.1 eV, or by 0.3 for an early metal's d and 0.7 for a metal's p."}, "notes": ["Our DFT code projects the states on free atoms' orbitals, made orthogonal by Löwdin's method, and our own script averages over energy, so counts and shares are approximate.", "A shell's centre is the mean energy of the middle 80% of its filled states, over all its element's atoms, and its marks are the means around their 10% and 90% points. Its count includes its share of the bonds, so a formally empty shell has one too.", "Energies are from the Fermi level, and states are counted down to −12 eV. A shell may have gaps between its marks, so its centre is a mean and needn't be a level. Weight in a distant band can pull a mark far out, and the centre too.", "Densities of states are of both spins, and are converged to about 5%, except beside narrow peaks and in dips. Those at the Fermi level are averaged over about 0.1 eV, so beside a steep edge they take in its tail.", "The rest of the states lies in shells that aren't named, such as most elements' outer s, or in no orbital, as between the atoms. Most metals' empty p shells aren't projected on, so their neighbours' counts and shares take in part of that weight.", "These states are calculated without spin–orbit coupling, which would split Au 5d."], "values": {"filled_shells": {"Pd 4d": {"electrons_per_atom": 9.4, "centre_eV": -2.01, "lower_mark_eV": -4.7, "upper_mark_eV": -0.6}, "Ag 4d": {"electrons_per_atom": 9.9, "centre_eV": -4.26, "lower_mark_eV": -5.8, "upper_mark_eV": -2.3}, "Au 5d": {"electrons_per_atom": 9.7, "centre_eV": -4.04, "lower_mark_eV": -5.7, "upper_mark_eV": -1.5}}, "states_at_the_fermi_level_per_eV_per_atom": 0.35, "mean_states_per_eV_per_atom_in_ranges_from_the_fermi_level": {"−1.5 to 0 eV": 1.54, "−0.3 to 0 eV": 0.49, "0 to 0.3 eV": 0.31, "0 to 1.5 eV": 0.27}, "shares_at_the_fermi_level_percent": {"Pd 4d": 55, "Au 5d": 15, "Ag 4d": 1, "the rest": 30}, "states_at_the_fermi_level_per_eV_per_atom_of_its_element": {"Pd 4d": 0.46, "Ag 4d": 0.034, "Au 5d": 0.1}}, "structure": {"cell": {"a": 4.044, "b": 12.113, "c": 8.002}, "sites": [["Pd", "2a", 0, 0, 0], ["Pd", "4i", 0, 0.3335, 0], ["Pd", "4j", 0, 0.333, 0.5], ["Ag", "2d", 0, 0, 0.5], ["Au", "4l", 0, 0.5, 0.247], ["Au", "8n", 0, 0.1676, 0.2487]], "relaxed_in": "r²SCAN", "starting_structure": "a calculated one from the Alexandria database"}, "ground_state": {"method": "r²SCAN", "program": "our DFT code", "energy_above_hull_meV_per_atom": 8, "magnetic_order": "none"}, "notes_on_the_results": {"notes": ["Within 1.5 eV of the Fermi level the density of states, per eV and atom and averaged over about 0.1 eV, is highest (2.11) at −0.65 eV. Within 1.5 eV of the Fermi level it is lowest (0.22) at +1.25 eV."]}, "run_times": {"this_property": ["Our DFT code, r²SCAN single point with density of states (12 atoms, 405 k-points, 2,312-point k-mesh for the density of states): 37 s on 16 vCPUs (AMD EPYC)."]}}